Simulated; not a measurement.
{"formula": "MgF2", "space_group": "P4_2/mnm", "property": "the thermal expansion, the Grüneisen parameter, and the volume and bulk modulus when warm", "method": {"name": "quasi-harmonic phonons, starting from the crystal as relaxed in r²SCAN", "program": "The DFT code; the learned potential PET-OMAD; the learned potential PET-MAD; the learned potential PET-OMat", "settings": {"functional": "PBEsol", "axes": false}, "run_in": "PBEsol", "by_quantity": ["bulk modulus: PBEsol, Reuss's bound at 300 K, on the crystal relaxed again in that", "Grüneisen parameter: PBEsol, quasi-harmonic to first order, at 300 K, on the crystal relaxed again in that", "heat capacity: PBEsol, quasi-harmonic to first order, at constant pressure, with the electrons' part, if any, at 300 K, on the crystal relaxed again in that", "linear thermal expansion: PBEsol, quasi-harmonic to first order, at 300 K, on the crystal relaxed again in that; a mean over directions", "mean linear thermal expansion: PBEsol, quasi-harmonic to first order, on the crystal relaxed again in that; a mean over directions"], "in_general": "Phonons at a few wavevectors are calculated with the crystal pulled and pushed, after relaxing it in the chosen functional. Grüneisen's relation gives the expansion, at the volume of 0 K. Further anharmonicity and magnetic disorder are left out. For 50 simple crystals at 300 K, PBEsol and r²SCAN were typically 5–10% off measurement, and one time in ten a quarter off (Adachi, 2009; Corruccini and Gniewek, 1961; others). The DFT code gives the forces and stresses. Our own scripts take the compliance and the phonons by finite differences, and sum over the modes. Learned potentials, on structures that they relaxed, usually guide the choice of wavevectors and swelling.", "caveats": ["Learned potentials only chose its wavevectors and screened its stability.", "This first-order formula was chosen here over the full quasi-harmonic one because it matched measured expansions better, and this crystal may have been among those compared."]}, "caution": "Some of these results are doubtful; see the notes after them.", "structure": {"cell": {"a": 4.622, "c": 3.047}, "sites": [["Mg", "2a", 0, 0, 0], ["F", "4f", 0.3029, 0.3029, 0]], "relaxed_in": "r²SCAN", "starting_structure": "a measured one from the Crystallography Open Database"}, "values": {"mean_linear_thermal_expansion_at_300_K_by_PBEsol_in_10⁻⁶/K": 10.7, "mean_linear_thermal_expansion_from_300_to_1000_K_by_PBEsol_in_10⁻⁶/K": 13.0, "mean_Grüneisen_parameter_at_300_K_by_PBEsol": 0.98, "thermal_pressure_coefficient_at_300_K_by_PBEsol_in_MPa/K": 2.99, "Reuss_bulk_modulus_at_300_K_by_PBEsol_in_GPa": "91.5 (and 97.4 at 0 K without vibrations)", "heat_capacity_at_constant_pressure_at_300_K_by_PBEsol_in_J/(K·mol_of_atoms)": 20.7, "volume_at_300_K_with_vibrations_by_PBEsol_in_Å³_per_atom": "11.16 (and 10.98 without them)", "mean_linear_thermal_expansion_at_300_K_in_the_full_quasi-harmonic_approximation_by_PBEsol_in_10⁻⁶/K": 11.2, "share_of_the_positive_part_of_the_expansion_at_300_K_that_modes_with_a_negative_Grüneisen_parameter_cancel_by_PBEsol_in_%": 7}, "notes_on_the_results": {"notes": ["Thermal expansion, quasi-harmonic to first order, in the DFT code with PBEsol, after relaxing the crystal again in that method, to 10.98 Å³ per atom. The phonons are frozen waves at 3 special wavevectors, in supercells of up to 24 atoms, with the crystal pulled and pushed by up to 0.8%. As a check, a set that samples the zone more coarsely (one special wavevector, in a supercell of 24 atoms) gives a mean coefficient of 10.9 × 10⁻⁶/K and a mean Grüneisen parameter of 0.99. Both sets were chosen by the learned potentials PET-MAD and PET-OMat, which give 10.1 and 13.3 × 10⁻⁶/K for the mean coefficient, on structures that the potentials relaxed and DFT didn't.", "At 300 K the mean linear coefficient is 10.7 × 10⁻⁶/K. The mean coefficient is 2.1 at 100 K, 7.8 at 200 K, 12.1 at 400 K, 12.8 at 500 K, 13.4 at 700 K, 13.8 at 1000 K and 14.0 at 1300 K, and averages 13.0 from 300 to 1000 K. The modes and the stiffness are kept as at 0 K, so a real crystal's coefficient usually rises further when hot.", "At 300 K the coefficient is the mean Grüneisen parameter, 0.98, times the heat capacity, 3.06 J/(K cm³), over three times the bulk modulus, 93.1 GPa by Reuss's bound, all at the volume that zero-point motion gives at 0 K. The first two multiply to the thermal pressure coefficient, by which the pressure rises at fixed volume: 2.99 MPa/K. The full quasi-harmonic approximation, which lets the crystal soften as it swells and here, as a simplification, takes each frequency as a straight line in the strain, gives 11.2 × 10⁻⁶/K, and in insulators tends to overshoot.", "The lowest third of the modes, at 172 cm⁻¹ on average and with 73% of their kinetic energy on F, have a Grüneisen parameter of 0.09, and add 0.4 × 10⁻⁶/K to the mean coefficient. For the middle third (307 cm⁻¹, 70% on F) those are 1.31 and 4.9, and for the highest (450 cm⁻¹, 57% on F) 1.79 and 5.5. In the coarser set of wavevectors the parameters differ from these by up to 0.07, and the frequencies by up to 2%. Modes with a negative Grüneisen parameter cancel 7% of what the rest adds. In the coarser set that share is 5%.", "Zero-point motion changes the static crystal's volume by +1.16%, and warming to 300 K by a further +0.45%, which makes 11.16 Å³ per atom. That takes the bulk modulus from the static crystal's 97.4 GPa to 91.5. The heat capacity at 300 K is 20.5 J/(K·mol of atoms) at constant volume, and 20.7 at constant pressure.", "The calculated modes' frequencies follow, in cm⁻¹ at the volume of 0 K, with each one's Grüneisen parameter under an even pressure in brackets. At q = (1/4, 1/4, 0), which stands for 25.0% of the zone: 68 (−0.58), 96 (0.51), 133 (−1.10), 169 (0.32), 169 (1.39), 218 (−0.07), 242 (1.66), 254 (0.72), 282 (1.67), 286 (1.53), 344 (0.90), 392 (1.80), 403 (1.90), 411 (2.80), 414 (1.86), 452 (0.93), 504 (1.52), 564 (1.36). At q = (1/4, 1/4, 1/4), which stands for 50.0% of the zone: 122 (−0.21), 142 (0.53), 144 (−0.41), 202 (−0.24), 218 (0.82), 226 (0.50), 239 (0.82), 285 (1.31), 292 (0.98), 323 (1.49), 333 (1.43), 375 (1.80), 381 (1.23), 413 (2.76), 424 (1.83), 461 (1.86), 473 (1.59), 540 (1.24). At q = (1/4, 1/4, 1/2), which stands for 25.0% of the zone: 148 (−0.80), 165 (−0.12), 191 (−0.08), 192 (0.08), 226 (−0.05), 235 (0.90), 250 (0.82), 259 (0.30), 301 (2.22), 346 (1.55), 365 (1.64), 374 (1.82), 387 (1.68), 403 (3.08), 420 (0.91), 472 (1.16), 479 (2.06), 490 (1.56). Here q is in the reciprocal axes of the conventional cell.", "In DFT the crystal is stable at the wavevectors that were calculated, near the volume that zero-point motion gives it. It is stable throughout the zone in the learned potentials PET-MAD and PET-OMat, on structures that the potentials relaxed and DFT didn't. But in the learned potential PET-OMAD, which relaxes the structure in place of DFT, the crystal has an imaginary mode of 36i cm⁻¹ at rest or under a slight strain. None of the distortions that DFT tried, frozen in with nothing relaxed, lowers its energy noticeably. If it has a very soft mode after all, DFT's wavevectors miss what that adds. Left out are defects, melting and other changes of phase, and any anharmonicity beyond the modes' shift with strain."], "on_the_method": {"caveats": ["In DFT the crystal is stable at the wavevectors that were calculated, near the volume that zero-point motion gives it. It is stable throughout the zone in the learned potentials PET-MAD and PET-OMat, on structures that the potentials relaxed and DFT didn't. But in the learned potential PET-OMAD, which relaxes the structure in place of DFT, the crystal has an imaginary mode of 36i cm⁻¹ at rest or under a slight strain."]}}, "run_times": {"this_calculation": ["PBEsol single point, 41 runs: from 1 s (6 atoms, 128 k-points) to 19 s (24 atoms, 36 k-points, 528 eV cutoff) on 4 vCPUs (Intel Xeon), summing to 5.9 min.", "PBEsol single point, 2 runs (24 atoms, 168 k-points): 7 s each on 16 vCPUs (Intel Xeon).", "PBEsol relaxation (6 atoms, 128 k-points, 5 steps): 3 s on 4 vCPUs (Intel Xeon).", "The learned potential PET-OMAD, relaxation, and quasi-harmonic phonons in supercells (6-atom unit cell): 56 s on 4 vCPUs (AMD EPYC).", "The learned potential PET-MAD, relaxation, and quasi-harmonic phonons in supercells (6-atom unit cell): 71 s on 4 vCPUs (AMD EPYC).", "The learned potential PET-OMat, relaxation, and quasi-harmonic phonons in supercells (6-atom unit cell): 57 s on 4 vCPUs (AMD EPYC).", "The learned potential PET-MAD, search for soft phonons and shears in small supercells, with nothing relaxed (6-atom unit cell, 23 irreducible q-points): 51 s on 4 vCPUs (AMD EPYC).", "The learned potential PET-OMat, search for soft phonons and shears in small supercells, with nothing relaxed (6-atom unit cell, 23 irreducible q-points): 40 s on 4 vCPUs (AMD EPYC).", "Together these used 46 vCPU-minutes."]}}